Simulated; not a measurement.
{"formula": "MnV3(PO4)6", "space_group": "P1", "property": "electronic permittivity and Born charges", "method": {"name": "HSE06 perturbation theory, with the ions held, on the structure from r²SCAN+U (U = 1.7 eV on Mn and 1 eV on V), in its magnetic order", "program": "dft", "known_error": "In our tests of HSE06 on 15 magnetic insulators, beside four in which it gave no value or didn't finish, the electronic permittivity was typically 6% from the measured one, and no crystal's mean error was much over 10%, except in two compounds of Eu, whose values were 20 and 51% too high."}, "notes": ["The indices and the reflectance, at normal incidence, hold well below the gap and above the vibrations, and the polarisability is by Clausius and Mossotti's relation. A single permittivity is a mean over directions, and the single index and the reflectance follow from the mean electronic permittivity. The principal indices are listed lowest first, and the birefringence is their spread.", "Tensors have x along a and y in the plane of a and b, and a Born tensor is that of the atom at its site's listed position, with a row for each direction of the field. An element's sites are numbered in the structure's order.", "The structure's stability wasn't tested in HSE06.", "The remaining notes are on the crystal's structure and ground state.", "In our tests on oxides, the gap in r²SCAN with a U missed measured ones by 0.5 eV on average, and was about as often too wide as too narrow.", "r²SCAN+U can choose the wrong magnetic order, or give one to a crystal that really has none.", "With a U, an order of the d orbitals can distort a crystal far more than it really does."], "caution": "Some of these results are doubtful; see the notes after them.", "values": {"electronic_permittivity": 4.3, "refractive_index": 2.07, "principal_refractive_indices": [2.04, 2.08, 2.103], "birefringence": 0.063, "reflectance_below_the_gap": 0.122, "electronic_polarisability_Å3_per_formula_unit": 52.6, "electronic_permittivity_tensor": [[4.42, 0, 0.04], [0, 4.33, 0], [0.04, 0, 4.17]], "born_charges_e": [{"site": "Mn", "mean": 5.19, "tensor": [[5.15, -0.33, -0.08], [0.24, 5.09, -0.02], [0.11, -0.01, 5.32]]}, {"site": "V1", "mean": 6.16, "tensor": [[6.47, -0.85, 0.52], [0.47, 5.75, -0.03], [0.51, -0.25, 6.27]]}, {"site": "V2", "mean": 7.84, "tensor": [[8.02, -0.68, 0.17], [0.77, 8.03, -0.18], [0.01, 0.16, 7.45]]}, {"site": "V3", "mean": 7.43, "tensor": [[7.72, -0.6, 0.01], [0.61, 7.6, -0.11], [0.08, 0.08, 6.95]]}, {"site": "P1", "mean": 5.39, "tensor": [[6.16, 0.56, -0.39], [-1.21, 5.14, -0.5], [0.62, -2.08, 4.88]]}, {"site": "P2", "mean": 5.36, "tensor": [[6.14, 0.48, -0.42], [-1.3, 4.77, -0.56], [0.57, -1.66, 5.17]]}, {"site": "P3", "mean": 5.33, "tensor": [[5.77, 1.37, 0.04], [-0.45, 5.48, 1.0], [-1.95, 0.57, 4.75]]}, {"site": "P4", "mean": 5.54, "tensor": [[5.3, 0.61, 0.98], [-1.21, 6.07, 0.06], [1.35, 1.33, 5.25]]}, {"site": "P5", "mean": 5.4, "tensor": [[5.04, 0.77, 0.83], [-1.03, 6.24, -0.27], [1.45, 1.25, 4.92]]}, {"site": "P6", "mean": 5.28, "tensor": [[5.45, 1.65, -0.26], [-0.17, 5.27, 0.84], [-1.62, -0.03, 5.13]]}, {"site": "O1", "mean": -2.5, "tensor": [[-3.5, 0.01, 2.43], [0.41, -1.04, -0.24], [1.65, 0.19, -2.95]]}, {"site": "O2", "mean": -2.35, "tensor": [[-1.65, 0.76, 0.35], [1.09, -3.62, -1.27], [0.74, -1.53, -1.79]]}, {"site": "O3", "mean": -2.25, "tensor": [[-2.23, -1.7, 0.7], [-1.08, -2.94, 0.78], [0.89, 1.73, -1.6]]}, {"site": "O4", "mean": -2.42, "tensor": [[-3.12, 0.05, -1.64], [0.38, -1.24, 0.33], [-1.75, 0.17, -2.91]]}, {"site": "O5", "mean": -2.34, "tensor": [[-2.41, -1.52, 0.78], [-1.13, -2.85, 0.88], [0.95, 1.63, -1.77]]}, {"site": "O6", "mean": -2.15, "tensor": [[-2.68, -0.29, -1.57], [0.43, -0.99, 0.41], [-1.56, -0.15, -2.77]]}, {"site": "O7", "mean": -2.29, "tensor": [[-1.6, 0.75, 0.33], [1.38, -3.65, -1.11], [1.08, -1.76, -1.62]]}, {"site": "O8", "mean": -2.58, "tensor": [[-3.65, -0.11, 2.38], [0.24, -1.14, -0.09], [1.75, 0.28, -2.94]]}, {"site": "O9", "mean": -2.77, "tensor": [[-2.89, 2.24, -1.23], [1.79, -3.38, 1.3], [-1.23, 1.79, -2.05]]}, {"site": "O10", "mean": -2.19, "tensor": [[-1.73, -0.91, 0.83], [-0.51, -2.26, 0.98], [0.79, 1.36, -2.59]]}, {"site": "O11", "mean": -2.57, "tensor": [[-1.85, -1.37, -1.41], [-0.95, -2.97, -2.05], [-0.64, -1.68, -2.91]]}, {"site": "O12", "mean": -2.72, "tensor": [[-4.68, 0.47, -1.61], [0.58, -1.37, 0.27], [-2.24, 0.16, -2.12]]}, {"site": "O13", "mean": -2.18, "tensor": [[-1.44, 0.32, 0.36], [0.81, -2.39, -1.37], [0.72, -1.29, -2.72]]}, {"site": "O14", "mean": -2.62, "tensor": [[-4.93, -0.33, 1.52], [-0.64, -1.15, 0.18], [1.99, 0.02, -1.79]]}, {"site": "O15", "mean": -2.83, "tensor": [[-1.68, -1.26, -0.66], [-1.41, -4.73, -1.66], [-1.01, -2.08, -2.09]]}, {"site": "O16", "mean": -2.61, "tensor": [[-1.65, 0.89, -1.13], [1.21, -3.21, 2.32], [-1.07, 1.48, -2.98]]}, {"site": "O17", "mean": -2.46, "tensor": [[-1.52, 0.75, -1.02], [1.05, -2.96, 2.08], [-0.95, 1.3, -2.91]]}, {"site": "O18", "mean": -2.75, "tensor": [[-4.99, -0.52, 1.72], [-0.93, -1.23, 0.34], [2.14, 0.16, -2.01]]}, {"site": "O19", "mean": -2.68, "tensor": [[-1.63, -1.21, -0.61], [-1.56, -4.59, -1.49], [-1.0, -1.81, -1.83]]}, {"site": "O20", "mean": -2.13, "tensor": [[-1.47, 0.34, 0.46], [1.01, -2.28, -1.54], [0.8, -1.17, -2.64]]}, {"site": "O21", "mean": -2.44, "tensor": [[-1.86, -1.35, -1.42], [-0.92, -2.64, -1.86], [-0.63, -1.4, -2.83]]}, {"site": "O22", "mean": -2.28, "tensor": [[-4.01, 0.05, -1.07], [0.63, -1.2, 0.21], [-2.05, -0.06, -1.62]]}, {"site": "O23", "mean": -2.13, "tensor": [[-1.45, -1.08, 1.11], [-0.36, -2.19, 1.1], [0.62, 1.5, -2.75]]}, {"site": "O24", "mean": -2.64, "tensor": [[-2.59, 2.04, -1.0], [1.75, -3.45, 1.26], [-1.12, 1.78, -1.87]]}]}, "structure": {"cell": {"a": 8.223, "b": 8.242, "c": 8.581, "alpha": 61.38, "beta": 61.39, "gamma": 60.1}, "sites": [["Mn", "1a", 0, 0, 0], ["V", "1a", 0.2933, 0.2833, 0.1342], ["V", "1a", 0.5073, 0.5082, 0.482], ["V", "1a", 0.7858, 0.7793, 0.651], ["P", "1a", 0.1148, 0.389, 0.8166], ["P", "1a", 0.1772, 0.892, 0.3104], ["P", "1a", 0.3917, 0.6781, 0.8166], ["P", "1a", 0.6241, 0.1767, 0.3096], ["P", "1a", 0.6768, 0.1119, 0.819], ["P", "1a", 0.8941, 0.6196, 0.3125], ["O", "1a", 0.0198, 0.8281, 0.4922], ["O", "1a", 0.0969, 0.4652, 0.2751], ["O", "1a", 0.1302, 0.1875, 0.8401], ["O", "1a", 0.1351, 0.398, 0.9803], ["O", "1a", 0.162, 0.0922, 0.289], ["O", "1a", 0.1666, 0.8768, 0.1448], ["O", "1a", 0.1857, 0.8335, 0.8483], ["O", "1a", 0.2719, 0.4515, 0.6346], ["O", "1a", 0.3794, 0.737, 0.3317], ["O", "1a", 0.4165, 0.481, 0.9694], ["O", "1a", 0.4476, 0.6496, 0.6297], ["O", "1a", 0.4623, 0.1707, 0.2724], ["O", "1a", 0.4857, 0.1155, 0.9815], ["O", "1a", 0.5458, 0.7512, 0.7926], ["O", "1a", 0.5497, 0.3765, 0.3359], ["O", "1a", 0.6383, 0.2768, 0.6389], ["O", "1a", 0.6536, 0.0144, 0.4905], ["O", "1a", 0.7397, 0.549, 0.3336], ["O", "1a", 0.7529, 0.9132, 0.7864], ["O", "1a", 0.8166, 0.1682, 0.1458], ["O", "1a", 0.8349, 0.6448, 0.5003], ["O", "1a", 0.8358, 0.1286, 0.8475], ["O", "1a", 0.8673, 0.8184, 0.1561], ["O", "1a", 0.9107, 0.5457, 0.7993]], "relaxed_in": "r²SCAN+U (U = 1.7 eV on Mn and 1 eV on V)", "starting_structure": "a calculated one from the Materials Project"}, "ground_state": {"method": "r²SCAN+U", "program": "dft", "energy_above_hull_meV_per_atom": 34, "magnetic_order": "ferromagnetic", "kind_of_order_is_decided_in_this_method": false}, "notes_on_the_results": {"notes": ["Where the gap without exact exchange is narrow or closed, as it is here, HSE06's electronic permittivity can be far off.", "The remaining notes are on the crystal's structure and ground state.", "The crystal's relaxation began in space group R3 with 34 atoms in the primitive cell, and didn't keep that symmetry.", "The magnetic order is undecided, since the lowest states are too close to rank with confidence."]}, "run_times": {"this_property": ["HSE06 single point (34 atoms, 3×3×3 k-mesh, spin-polarised): 39 min on 16 vCPUs (Intel Xeon).", "HSE06 DFPT permittivity and Born charges with their ground state (34 atoms, 3×3×3 k-mesh, further k-points of its own for the field's response, spin-polarised): 51 min on 32 vCPUs (Intel Xeon).", "Together these used 37 vCPU-hours."]}}